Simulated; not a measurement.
{"formula": "Cr4MnAl", "space_group": "P4/mmm", "property": "orbital make-up of the electronic states", "method": {"name": "r²SCAN, with Löwdin's projections of the states", "program": "our DFT code", "known_error": "In our tests on 61 crystals, our DFT code and VASP agreed within 0.05 eV on a centre and 1 point on a share nine times in ten, but another choice of orbitals often changes a share by 10 to 60% of itself, and typically moves a centre by 0.1 eV, or by 0.3 for an early metal's d and 0.7 for a metal's p."}, "notes": ["Our DFT code projects the states on free atoms' orbitals, made orthogonal by Löwdin's method, and our own script averages over energy, so counts and shares are approximate.", "A shell's centre is the mean energy of the middle 80% of its filled states, over all its element's atoms, and its marks are the means around their 10% and 90% points. Its count includes its share of the bonds, so a formally empty shell has one too.", "Energies are from the Fermi level, and states are counted down to −12 eV, or −17 for Cr 3d and Al 3p. A shell may have gaps between its marks, so its centre is a mean and needn't be a level. Weight in a distant band can pull a mark far out, and the centre too.", "Densities of states are of both spins, and are converged to about 5%, except beside narrow peaks and in dips. Those at the Fermi level are averaged over about 0.1 eV, so beside a steep edge they take in its tail.", "The rest of the states lies in shells that aren't named, such as most elements' outer s, or in no orbital, as between the atoms. Most metals' empty p shells aren't projected on, so their neighbours' counts and shares take in part of that weight.", "The remaining notes are on the crystal's structure and ground state.", "r²SCAN puts the magnetic metals Cr, Fe and Co too low in energy beside many of their compounds, so one that has been made can seem unstable, most of all where that element is among its competing phases.", "r²SCAN can give a metal moments that are too large, or that the real one lacks, and can choose the wrong order.", "r²SCAN's large moments on Cr made several metals' volumes over 5% too large in our tests."], "values": {"filled_shells": {"Cr 3d": {"electrons_per_atom": 5.1, "centre_eV": -2.67, "lower_mark_eV": -4.3, "upper_mark_eV": -1.4}, "Mn 3d": {"electrons_per_atom": 5.5, "centre_eV": -3.59, "lower_mark_eV": -4.7, "upper_mark_eV": -1.9}, "Al 3p": {"electrons_per_atom": 2.4, "centre_eV": -3.73, "lower_mark_eV": -7.1, "upper_mark_eV": -1.4}}, "states_at_the_fermi_level_per_eV_per_atom": 0.43, "mean_states_per_eV_per_atom_in_ranges_from_the_fermi_level": {"−1.5 to 0 eV": 0.35, "−0.3 to 0 eV": 0.35, "0 to 0.3 eV": 0.6, "0 to 1.5 eV": 1.32}, "shares_at_the_fermi_level_percent": {"Cr 3d": 70, "Mn 3d": 14, "Al 3p": 3, "the rest": 13}, "states_at_the_fermi_level_per_eV_per_atom_of_its_element": {"Cr 3d": 0.45, "Mn 3d": 0.36, "Al 3p": 0.07}}, "structure": {"cell": {"a": 2.997, "c": 9.068}, "sites": [["Cr", "2g", 0, 0, 0.3259], ["Cr", "2h", 0.5, 0.5, 0.1703], ["Mn", "1a", 0, 0, 0], ["Al", "1d", 0.5, 0.5, 0.5]], "relaxed_in": "r²SCAN", "starting_structure": "a calculated one from the Alexandria database"}, "ground_state": {"method": "r²SCAN", "program": "our DFT code", "energy_above_hull_meV_per_atom": 64, "magnetic_order": "ferrimagnetic"}, "notes_on_the_results": {"notes": ["Within 1.5 eV of the Fermi level the density of states, per eV and atom and averaged over about 0.1 eV, is highest (1.82) at +0.75 eV. Within 1.5 eV of the Fermi level it is lowest (0.21) at −0.60 eV."]}, "run_times": {"this_property": ["Our DFT code, r²SCAN single point with density of states (6 atoms, 576 k-points, 3,872-point k-mesh for the density of states, spin-polarised): 24 s on 16 vCPUs (AMD EPYC)."]}}